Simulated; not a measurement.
{"formula": "CsCoNp2S4", "space_group": "Cmcm", "property": "relaxed structure and formation energy", "method": {"name": "r²SCAN", "program": "dft", "known_error": "On compounds of Pa to Cm in our tests, with or without rVV10, it missed over 50 measured formation enthalpies by 0.07 to 0.08 eV per atom and 147 volumes by 2.2% on average."}, "notes": ["A learned potential took the relaxation's first steps, and DFT finished it. No distortion of lower symmetry was looked for, except any that an order of spins or orbitals brings, so the crystal may be unstable against one.", "The values with spin–orbit coupling rest on a further run, with no atom moved and the spins started along c. All the others leave it out. With Pa to Cm we haven't tested the coupling's effect on the formation energy against measurement, and it can differ much between functionals and between programs.", "The hull is built from a list of measured and predicted phases of these elements, in the same method. Most of those were relaxed by a learned potential and then loosely by DFT, which in a few left the potential's cell as it was.", "In our tests the cohesive energies of 22 transition metals missed by 0.4 eV per atom on average, and a compound carries its elements' errors in proportion.", "In our tests the cohesive energies of Th to Cm missed by up to 1 eV per atom.", "The states at the Fermi level are averaged over about 0.1 eV.", "A label such as S1 counts that element's sites, in the structure's order.", "Our list of phases has no other structure of this formula, so none was compared.", "A partly filled 5f shell has several states in r²SCAN, and a calculation can end in one that is up to 0.1 eV per atom above the lowest, with another gap and another ranking of the magnetic orders. In our tests, r²SCAN's volumes for metals with moments on uranium, plutonium or americium ran from 6% too small to 15% too large.", "The moments on neptunium are the spins alone, without the orbital moment, which opposes the spin and is usually as large or larger. The real moments on neptunium, and their order, may be quite different, and in many such metals they vanish.", "Neptunium has no stable isotope, so this crystal is radioactive.", "Without a U, r²SCAN can turn an insulating sulfide or selenide with moments into a metal, as r²SCAN did GaV₄S₈ in our tests, though most such metals had no gap in HSE06 either.", "r²SCAN can give a metal moments that are too large, or that the real one lacks, and can choose the wrong order.", "r²SCAN puts the magnetic metals Cr, Fe and Co too low in energy beside many of their compounds, so this crystal's energy above the hull may be too high."], "caution": "Some of these results are doubtful; see the notes after them.", "values": {"formation_energy_eV_per_atom": -1.689, "energy_above_hull_meV_per_atom": 52, "cohesive_energy_eV_per_atom": 4.93, "band_gap_eV": 0.0, "states_at_fermi_level_per_eV_per_atom": 0.2, "unenhanced_sommerfeld_coefficient_mJ_per_K2_per_mol_of_atoms": 0.47, "density_g_per_cm3": 6.5, "volume_Å3_per_atom": 25.34, "magnetic_order": "antiferromagnetic", "kind_of_order_is_decided_in_this_method": true, "net_moment_μB_per_formula_unit": 0.0, "formation_energy_with_spin_orbit_eV_per_atom": -1.64, "band_gap_with_spin_orbit_eV": 0.0, "states_at_fermi_level_with_spin_orbit_per_eV_per_atom": 0.21, "dimensions_of_bonding": 3, "is_polar": false, "nearest_neighbours_Å": {"Co–S": 2.32, "Np–S": 2.77, "Cs–S": 3.42}, "neighbours": {"Cs": "8 S (2 at 3.42, 4 at 3.46 and 2 at 3.78 Å) [1 more S at 4.44 Å]", "Co": "4 S (2 at 2.32 and 2 at 2.33 Å) [CoS₄ tetrahedron, angles 106 to 122°]", "Np": "6 S at 2.77 to 2.91 Å [NpS₆ octahedron, angles 83 to 99°]", "S1": "4 Np at 2.91 Å and 2 Cs at 3.78 Å", "S2": "2 Co at 2.32 Å (122° apart), 2 Np at 2.77 Å and 2 Cs at 3.42 Å", "S3": "1 Co at 2.33 Å, 3 Np (2 at 2.79 and 1 at 2.81 Å) and 2 Cs at 3.46 Å"}, "shortest_distances_of_other_pairs_Å": {"Co–Np": 3.4, "Cs–Co": 3.87}, "lowest_mixture_of_other_formulas": [{"formula": "Cs2Np3S6", "space_group": "C2/m", "share_of_atoms": 0.458, "formation_energy_eV_per_atom": -1.979, "structure_is_from": "Alexandria"}, {"formula": "CsCoNpS3", "space_group": "Cmcm", "share_of_atoms": 0.25, "formation_energy_eV_per_atom": -1.518, "structure_is_from": "Alexandria"}, {"formula": "Np2S3", "space_group": "Pnma", "share_of_atoms": 0.208, "formation_energy_eV_per_atom": -2.181, "structure_is_from": "the Materials Project"}, {"formula": "Co", "share_of_atoms": 0.083}], "energy_above_that_mixture_meV_per_atom": 52}, "structure": {"cell": {"a": 4.058, "b": 14.386, "c": 13.892}, "sites": [["Cs", "4c", 0, 0.1035, 0.25], ["Co", "4c", 0, 0.8345, 0.25], ["Np", "8f", 0, 0.366, 0.0565], ["S", "4a", 0, 0, 0], ["S", "4c", 0, 0.4123, 0.25], ["S", "8f", 0, 0.2559, 0.6108]], "relaxed_in": "r²SCAN", "before_relaxation": {"source": "a calculated one from the Alexandria database", "left_out_as_compressed": true, "compared_with": "the relaxed cell, which is over 3% larger"}}, "notes_on_the_results": {"notes": ["Through its 4 S, Co shares edges with 4 Np, and corners with 2 Co (Co–S–Co 122°) and 2 Np. Through its 6 S, Np shares edges with 2 Co and 5 Np, and corners with 1 Co and 3 Np (Np–S–Np 152 to 180°). That count leaves out Cs.", "The formation energy is relative to bcc Cs, ferromagnetic fcc Co (lower in r²SCAN than its usual form), α-Np and orthorhombic S₈.", "It has no gap, as the valence and conduction bands overlap, by at least 0.27 eV. DFT can miss strong correlation in the 5f bands of neptunium, so the real states at the Fermi level may be quite different.", "With spin–orbit coupling it has no gap, as the valence and conduction bands overlap by at least 0.21 eV. Without it there is none, as they overlap by at least 0.27 eV. The two overlaps come from different k-points, so a change in them needn't all be the coupling's."]}, "run_times": {"relaxation_and_ground_state": ["The learned potential PET-OMat, first guess at the structure, which DFT may not use (16 atoms): 13 s on 4 vCPUs (AMD EPYC).", "r²SCAN single point (16 atoms, 24 k-points, spin-polarised): 4.1 min on 4 vCPUs (Intel Xeon).", "r²SCAN single point, 38 runs (spin-polarised): from 85 s (16 atoms, 96 k-points, light settings) to 32 min (32 atoms, 90 k-points, light settings) on 16 vCPUs (Intel Xeon), summing to 4.1 h.", "r²SCAN single point, 2 runs (32 atoms, spin-polarised): 18 min (90 k-points, light settings) and 44 min (120 k-points) on 32 vCPUs (Intel Xeon).", "r²SCAN relaxation, 4 runs (spin-polarised): from 11 min (16 atoms, 135 k-points, 10 steps) to 55 min (16 atoms, 96 k-points, 6 steps) on 16 vCPUs (Intel Xeon), summing to 2.0 h.", "r²SCAN single point, with its SCF unconverged, 3 runs (spin-polarised): from 9.1 min (32 atoms, 90 k-points, light settings) to 12 min (32 atoms, 120 k-points) on 16 vCPUs (Intel Xeon), summing to 31 min.", "r²SCAN relaxation, with its SCF unconverged, 2 runs (spin-polarised): 3.8 min (32 atoms, 20 k-points) and 8.3 min (16 atoms, 96 k-points) on 16 vCPUs (Intel Xeon).", "r²SCAN single point with band energies, 3 runs (32 atoms, 120 k-points, spin-polarised): from 9.4 min (bands at 25 k-points) to 15 min (bands at 8 k-points) on 32 vCPUs (Intel Xeon), summing to 34 min.", "r²SCAN single point with density of states (32 atoms, 24 k-points, 192-point k-mesh for the density of states, spin-polarised): 7.5 min on 16 vCPUs (Intel Xeon).", "r²SCAN+SOC single point with density of states, with its SCF unconverged (32 atoms, 24 k-points, 192-point k-mesh for the density of states): 72 min on 16 vCPUs (Intel Xeon).", "r²SCAN+SOC single point with density of states (32 atoms, 24 k-points, 192-point k-mesh for the density of states): 1.9 h on 32 vCPUs (Intel Xeon).", "r²SCAN+SOC single point with band energies, with its SCF unconverged (32 atoms, 24 k-points, bands at 15 k-points): 46 min on 16 vCPUs (Intel Xeon).", "r²SCAN+SOC single point with band energies (32 atoms, 24 k-points, bands at 15 k-points): 52 min on 32 vCPUs (Intel Xeon).", "Together these used 282 vCPU-hours."]}}